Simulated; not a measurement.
{"property": "core-level binding energies and their shifts (XPS)", "surface": "α-cristobalite SiO₂(101) with 4.9 single silanols per nm²", "species": "What this step leaves on the surface.", "step": "First ligand exchange, on α-cristobalite SiO₂(101) with 4.9 single silanols per nm²: TaCl₅ binds at O–H and loses Cl as HCl", "equation": "O–H* + TaCl₅ → O–TaCl₄* + HCl", "notation": "A star marks what is bound to the surface.", "molecules": ["TaCl₅, tantalum pentachloride", "HCl, hydrogen chloride"], "structure_from": "r²SCAN+rVV10 in our DFT code relaxed it, after a search with a learned potential. In that functional the step's energy is -0.64 eV, where a negative one is downhill. That doesn't show that the step occurs, and the product may have lower forms.", "series": ["Core levels after a step on several surfaces: TaCl₅ binds at X–H and loses Cl as HCl, changing the surface", "Core levels after a step on α-cristobalite SiO₂(101) with 4.9 single silanols per nm²: MCl₅ binds at O–H and loses Cl as HCl, changing the central atom M", "Core levels after a step on α-cristobalite SiO₂(101) with 4.9 single silanols per nm²: TaL₅ binds at O–H and loses L as HL, changing the ligand L"], "slab": "The slab was cut from the bulk crystal, with two sheets of tetrahedra. Its lowest layers are held at the bulk's places, and their cut bonds are capped with H. Its top was annealed with the learned potential PET-MAD-S 1.6, and r²SCAN+rVV10 then chose among several forms. Here its cell has 64 O, 32 Si, 15 H, Ta and 4 Cl in all, on 1.63 nm², which makes 0.61 of the added species per nm².", "definition": "A binding energy is the energy that takes one electron out of that atom's core shell, with the other electrons relaxed and the nuclei held, as in the main line of an X-ray photoelectron spectrum (XPS). It counts from the clean face's vacuum level, with the substrate's own lines held where they are on the clean face, as spectra are aligned in practice. A measured spectrum counts from the sample's Fermi level, and so lies several eV lower, so it's the distances between the lines here, the substrate's included, that compare with one. A shift is this line less the other, so that a positive one is a higher binding energy. Its initial-state part is the change in the depth of the shell's Kohn–Sham level without a hole, and its final-state part is the rest, which is negative where the hole is better screened. Satellites, multiplets and vibrations are left out.", "method": "Plane-wave PAW DFT in VASP 6.6.1, in r²SCAN, HSE06 and PBEsol, all on that one structure, with a cutoff of 450 eV, real-space projectors, Gaussian smearing of 0.05 eV, the Γ point, and the Coulomb kernel cut off across the vacuum. The PAW files are O, Si_GW, H, Ta_pv and Cl_GW. Each energy is the difference of two self-consistent total energies, with and without the hole (ΔSCF). The hole is spherical and has no spin, and the rest of the core is frozen. The runs have no spin. The electron leaves the slab. Our own classical correction turns the thin slab, with a hole in every cell, into a thick solid with one hole. It treats the hole as a charge in a layered dielectric (after Komsa and Pasquarello, Phys. Rev. Lett. 110, 095505, 2013), whose permittivity is the slab's own answer to a field in r²SCAN. With a hole the bands' fillings are held, with few or no empty bands, so VASP's warnings of too few bands and of their order are expected. The energy is minimised until a step gains under 3 meV, or for at most 16 steps (twice, if those still gain over 30), in PBEsol from the ground state's orbitals, and then in each other functional from the last one's. That aims at the state which grows out of the ground state, though where the hole pulls an empty level down, electrons can drift into it. Charges are Bader's, from critic2, and count the hole's own. They're only a rough guide to a shift, since a hole makes its atom's basin swell, and the border between two atoms of one element moves easily. So a species' gain of Bader electrons overstates what the hole draws from the slab, most of all where its atom is bonded to the surface. A bond here is a distance within about 0.4 Å of the sum of two covalent radii.", "scale": "The calculation gives only differences, so each functional is made to match one measured line of each element, which no shift depends on: Ta 4f7/2 at 21.6 eV from the Fermi level in tantalum (as given by the X-Ray Data Booklet), with HSE06 made to match r²SCAN on TaCl5 gas instead; Cl 2p3/2 at 207.39 eV in HCl gas (as given by Beach, 1985); O 1s at 539.9 eV in H2O gas (as given by Ozaki et al., 2016); Si 2p3/2 at 107.1 eV in SiH4 gas (our estimate from the 107.3 eV that Ozaki et al., 2016 give for Si 2p, which we take for the doublet's centre). ", "known_errors": "Our lab check was on OH, water and small molecules on oxides, half of them on TiO₂. r²SCAN missed 14 measured shifts between two lines of one element in one sample by 0.30 eV on average, or 11% of their mean size (HSE06 by 0.31 eV and PBEsol by 0.29 eV), and by 1.1 at most, and had the right sign in 14 of the 14 of 0.2 eV or more. It missed 4 distances between lines of unlike elements by 0.34 eV on average, or 0.16% (HSE06 by 0.26 eV and PBEsol by 0.53 eV), and by 0.5 at most. That met our own marks. It had no case like this one, with such a species on this sort of substrate, so these values' errors may be larger. A transition metal's own line in a compound is less sure: r²SCAN missed 6 measured shifts of Ti, Cr, Fe and Co between gases by 0.45 eV on average, or 18% (HSE06 by 0.30 eV). The scale of Ta is set in a metallic crystal, and carries over to other materials less well. On such scales r²SCAN's binding energies of gases were off from measurements by -0.1 to +0.1 eV for Sn, -1.2 to -0.3 eV for Ti, -1.1 to -0.3 eV for Cr, +0.3 to +0.4 eV for Fe and +0.2 to +0.9 eV for Co (at most 0.3%), and no other element was tested. A distance between such a line and another element's has that error too, and shifts between like compounds should be surer. On the molecules by which we chose the PAW files, r²SCAN's shifts differed on average from those of all-electron PySCF, whose whole core relaxes, by 0.19 eV for Ta (6%; 3 molecules; 0.07 eV in the final-state part alone), 0.09 eV for Cl (3%; 7 molecules; 0.03 eV in the final-state part alone), 0.03 eV for O (2%; 8 molecules; 0.05 eV in the final-state part alone) and 0.18 eV for Si (7%; 6 molecules; 0.11 eV in the final-state part alone). In tests on a few insulators and semiconductors, a line moved by 0.03 eV on average and 0.16 at most with the holes twice as far apart, at the same coverage (21 holes, in PBEsol); by 0.03 eV on average and 0.10 at most with a thicker slab (9 holes, in PBEsol); by 0.01 eV on average and 0.08 at most with a finer k-mesh (15 holes, in PBEsol); by 0.03 eV on average and 0.13 at most with a cutoff of 600 eV and exact projectors (9 holes, in r²SCAN). Between our thin slabs of one compound, the distance of the substrate's own lines from each other varies by up to about 0.4 eV (0.7 in SrTiO₃). No shift of a surface species from a free molecule was checked against measurements, and such a one also has the error of the face's vacuum level. The lines are for this coverage, and include the field of the species in the other cells. In three PBEsol tests outside metals, a quarter of the coverage moved a line by 0.14 to 0.37 eV, or 14 to 27% of the species' change to the vacuum level. A line also depends on its structure: bonds 0.02 Å shorter moved one molecule's Hf 4f by 0.22 eV.", "substrate": {"about": "Its own lines are of a hole on one atom near the clean slab's middle, which is only 4 Å under its outermost atoms, moved by their initial-state shifts to the mean of that element's atoms there.", "binding_energy_eV": {"Si 2p3/2": {"r²SCAN": 108.64, "HSE06": 108.69, "PBEsol": 108.4}, "O 1s": {"r²SCAN": 537.97, "HSE06": 537.95, "PBEsol": 537.94}}, "electronic_permittivity_in_the_slab's_middle_in_r²SCAN": 2.2, "change_of_the_vacuum_level_from_the_clean_face's_in_r²SCAN_eV": 0.33}, "lines": [{"line": "Ta 4f7/2", "atom": "Ta1", "which_is": "Ta in Cl4Ta, bonded to 4 Cl, and to 2 O of the surface", "atoms_like_it_with_itself": 1, "bond_lengths_ang": {"Cl": [2.26, 2.33, 2.35, 2.37], "surface O": [1.9, 2.34]}, "height_over_the_clean_face's_outermost_heavy_atom_ang": 1.3, "binding_energy_eV": {"r²SCAN": 33.1, "HSE06": 33.17, "PBEsol": 32.44}, "shifts": [{"from": "free TaCl5's Ta bonded to 5 Cl", "eV": {"r²SCAN": -0.75, "HSE06": -0.68, "PBEsol": -0.81}, "initial-state_part_in_r²SCAN_eV": -0.06, "final-state_part_in_r²SCAN_eV": -0.69}], "in_r²SCAN": {"bader_charge_without_and_with_the_hole_e": [2.66, 2.4], "species'_gain_of_bader_electrons_with_the_hole": 0.35, "correction_for_the_hole's_images_already_included_eV": 2.19}}, {"line": "Cl 2p3/2", "atom": "Cl2", "which_is": "Cl in Cl4Ta, bonded to Ta", "atoms_like_it_with_itself": 3, "bond_lengths_ang": {"Ta": [2.37]}, "hydrogen_bonds": ["accepted from O, 2.25 Å from the H"], "height_over_the_clean_face's_outermost_heavy_atom_ang": 1.2, "binding_energy_eV": {"r²SCAN": 204.76, "HSE06": 204.79, "PBEsol": 204.75}, "shifts": [{"from": "free TaCl5's Cl bonded to Ta (the mean of 5 such atoms, at 205.97 eV in r²SCAN, which lie from 205.54 to 206.26)", "eV": {"r²SCAN": -1.2, "HSE06": -1.21, "PBEsol": -1.21}, "initial-state_part_in_r²SCAN_eV": -0.59, "final-state_part_in_r²SCAN_eV": -0.61}], "in_r²SCAN": {"bader_charge_without_and_with_the_hole_e": [-0.57, 0.07], "species'_gain_of_bader_electrons_with_the_hole": 0.14, "range_of_the_like_atoms'_initial-state_shifts_from_this_one_eV": [-0.25, 0.2], "correction_for_the_hole's_images_already_included_eV": 2.19}}, {"line": "Cl 2p3/2", "atom": "Cl3", "which_is": "Cl in Cl4Ta, bonded to Ta", "atoms_like_it_with_itself": 1, "bond_lengths_ang": {"Ta": [2.26]}, "height_over_the_clean_face's_outermost_heavy_atom_ang": 2.7, "binding_energy_eV": {"r²SCAN": 205.39, "HSE06": 205.44, "PBEsol": 205.34}, "shifts": [{"from": "free TaCl5's Cl bonded to Ta (the mean of 5 such atoms, at 205.97 eV in r²SCAN, which lie from 205.54 to 206.26)", "eV": {"r²SCAN": -0.58, "HSE06": -0.56, "PBEsol": -0.63}, "initial-state_part_in_r²SCAN_eV": 0.02, "final-state_part_in_r²SCAN_eV": -0.6}], "in_r²SCAN": {"bader_charge_without_and_with_the_hole_e": [-0.47, 0.14], "species'_gain_of_bader_electrons_with_the_hole": 0.18, "correction_for_the_hole's_images_already_included_eV": 2.26}}, {"line": "O 1s", "atom": "O4", "which_is": "surface O bonded to H and Si, and to Ta of the species", "atoms_like_it_with_itself": 1, "bond_lengths_ang": {"H": [0.98], "Si": [1.68], "species Ta": [2.34]}, "hydrogen_bonds": ["donated to O, 2.11 Å from the H"], "height_over_the_clean_face's_outermost_heavy_atom_ang": -0.1, "binding_energy_eV": {"r²SCAN": 539.33, "HSE06": 539.35, "PBEsol": 539.21}, "shifts": [{"from": "the substrate's own line", "eV": {"r²SCAN": 1.35, "HSE06": 1.39, "PBEsol": 1.26}, "initial-state_part_in_r²SCAN_eV": 1.39, "final-state_part_in_r²SCAN_eV": -0.04}], "in_r²SCAN": {"bader_charge_without_and_with_the_hole_e": [-1.47, -0.92], "correction_for_the_hole's_images_already_included_eV": 2.07}}, {"line": "O 1s", "atom": "O5", "which_is": "surface O bonded to Si, and to Ta of the species", "atoms_like_it_with_itself": 1, "bond_lengths_ang": {"Si": [1.64], "species Ta": [1.9]}, "height_over_the_clean_face's_outermost_heavy_atom_ang": -0.3, "binding_energy_eV": {"r²SCAN": 537.44, "HSE06": 537.44, "PBEsol": 537.44}, "shifts": [{"from": "the substrate's own line", "eV": {"r²SCAN": -0.53, "HSE06": -0.52, "PBEsol": -0.5}, "initial-state_part_in_r²SCAN_eV": 0.48, "final-state_part_in_r²SCAN_eV": -1.01}], "in_r²SCAN": {"bader_charge_without_and_with_the_hole_e": [-1.36, -0.82], "correction_for_the_hole's_images_already_included_eV": 2.11}}], "agreement_of_the_functionals": {"shifts_whose_sign_they_agree_on": 5, "shifts_whose_sign_they_disagree_on": 0, "their_mean_span": "0.07 eV, or 8% of the shifts' mean size"}, "clean_face's_top_atoms'_binding_energies_in_r²SCAN_eV": ["O bonded to H and Si, 0.3 Å deep: 538.52", "O bonded to 2 Si, 1.3 Å deep: 538.13", "O bonded to 2 Si, 1.9 Å deep: 538.04", "O bonded to 2 Si, 2.9 Å deep: 537.98"], "structure": {"about": "In Å, with z along the outward normal. The atoms with lines are numbered, and the rest of the species and the slab's nearest atoms follow.", "cell_ang": [[12.857, 0.0, 0.0], [-2.052, 12.692, 0.0], [0.0, 0.0, 22.0]], "atoms": ["Ta1 0.00 0.00 0.00", "Cl2 -0.16 -2.37 -0.12", "Cl3 -1.74 0.25 1.41", "O4 1.85 0.05 -1.43", "O5 -1.00 0.02 -1.61", "Cl 0.53 2.29 0.03", "Cl 1.69 -0.38 1.55", "H 2.29 -0.83 -1.42", "Si -1.48 -0.58 -3.07", "Si 2.26 0.97 -2.78", "H -1.28 3.18 -0.73", "H 1.77 -3.09 -1.01", "O 2.51 -0.14 -3.92", "O -1.06 0.51 -4.18", "O -0.70 -1.96 -3.30", "O 0.96 1.86 -3.09", "O -3.05 -0.91 -3.18", "O 3.54 1.93 -2.61", "O 2.39 -2.91 -1.74", "O -1.95 3.64 -1.26", "Si -0.24 1.91 -4.18", "O 4.66 -1.32 -3.04", "Si 3.56 -1.34 -4.21"]}, "run_times": ["the ground state of a slab in VASP, in PBEsol and then r²SCAN and then HSE06, with its answer to a field (116 atoms): 1,588 s on 16 vCPUs (AMD EPYC).", "a core hole of a slab in VASP, in PBEsol and then r²SCAN and then HSE06, 5 runs (116 atoms): 683 to 935 s each on 16 vCPUs (AMD EPYC)."]}